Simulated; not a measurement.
{"series": "Ions by the loss of CH3 from chloroethanes, in the gas", "what_changes": "the number and places of the chlorines", "about": "These values are gathered from the members' own records, and the series may have further members that aren't given here. A pair of members is compared in the methods that have both. The methods disagree on it if two put it in opposite orders, each by more than any stated margin, and it's otherwise too close to tell if one is within that margin. Signs are counted likewise. A percentage is null where the mean size is within the margin. Agreement between methods doesn't show that they're right.", "quantities": [{"quantity": "the threshold at 0 K of dissociative ionisation, in eV", "methods_and_checks": ["A threshold is the least energy that an electron has to bring for the parts at rest, with no barrier or resonance calculated, and a negative one means that the step gives out energy. Single points in PySCF, in a triple-zeta basis with diffuse functions (quadruple zeta for CCSD(T)), on ωB97X-D3(BJ) structures, with a shared spin–orbit shift and, unless the value is vertical, zero-point energy. A member may never have been made. Each ion has the lowest form that any start reached. Other isomers weren't searched for, and may lie lower. The check that follows covers only the members that are marked as within it. On 16 measured thresholds of dissociative ionisation (of halomethanes, three hydrides and three carbonyls), ωB97M-V is off by a mean of 0.25 eV (2.1%), which passes the limit of 3% that was set beforehand, as do its trends."], "members": [{"member": "e⁻ + C2H6 → CH3⁺ + CH3 + 2 e⁻", "note": "It's within the check.", "ωB97M-V": 13.57, "PBE0-D3(BJ)": 13.74, "r²SCAN-D4": 13.61, "B2GP-PLYP-D3(BJ)": 13.48, "CCSD(T)": 13.58}, {"member": "e⁻ + C2H5Cl → CH2Cl⁺ + CH3 + 2 e⁻", "note": "It's within the check.", "ωB97M-V": 12.45, "PBE0-D3(BJ)": 12.53, "r²SCAN-D4": 12.34, "B2GP-PLYP-D3(BJ)": 12.4, "CCSD(T)": 12.46}], "agreement": {"margin": 0.05, "all methods": {"on_each_member's_sign": {"agree": 2, "disagree": 0}, "on_each_pair's_order": {"agree": 1, "disagree": 0}}, "PBE0-D3(BJ) against ωB97M-V": {"on_each_member's_sign": {"agree": 2, "disagree": 0}, "on_each_pair's_order": {"agree": 1, "disagree": 0}, "mean_difference": 0.125, "mean_absolute_difference_as_percent_of_the_mean_size": 1.0, "mean_absolute_difference_in_changes_between_members_as_percent_of_their_mean_size": 8.0}, "r²SCAN-D4 against ωB97M-V": {"on_each_member's_sign": {"agree": 2, "disagree": 0}, "on_each_pair's_order": {"agree": 1, "disagree": 0}, "mean_difference": -0.035, "mean_absolute_difference_as_percent_of_the_mean_size": 0.6, "mean_absolute_difference_in_changes_between_members_as_percent_of_their_mean_size": 13.4}, "B2GP-PLYP-D3(BJ) against ωB97M-V": {"on_each_member's_sign": {"agree": 2, "disagree": 0}, "on_each_pair's_order": {"agree": 1, "disagree": 0}, "mean_difference": -0.07, "mean_absolute_difference_as_percent_of_the_mean_size": 0.5, "mean_absolute_difference_in_changes_between_members_as_percent_of_their_mean_size": 3.6}, "CCSD(T) against ωB97M-V": {"on_each_member's_sign": {"agree": 2, "disagree": 0}, "on_each_pair's_order": {"agree": 1, "disagree": 0}, "mean_difference": 0.01, "mean_absolute_difference_as_percent_of_the_mean_size": 0.1, "mean_absolute_difference_in_changes_between_members_as_percent_of_their_mean_size": 0.0}}}, {"quantity": "the threshold at 0 K of dissociative attachment, with the electron on what remains, in eV", "methods_and_checks": ["A threshold is the least energy that an electron has to bring for the parts at rest, with no barrier or resonance calculated, and a negative one means that the step gives out energy. Single points in PySCF, in a triple-zeta basis with diffuse functions (quadruple zeta for CCSD(T)), on ωB97X-D3(BJ) structures, with a shared spin–orbit shift and, unless the value is vertical, zero-point energy. A member may never have been made. Each ion has the lowest form that any start reached. Other isomers weren't searched for, and may lie lower. Thresholds of attachment aren't checked against measurements."], "members": [{"member": "e⁻ + C2H6 → CH3⁻ + CH3", "ωB97M-V": 3.78, "PBE0-D3(BJ)": 3.82, "r²SCAN-D4": 3.58, "B2GP-PLYP-D3(BJ)": 3.75, "CCSD(T)": 3.72}, {"member": "e⁻ + C2H5Cl → CH2Cl⁻ + CH3", "ωB97M-V": 3.12, "PBE0-D3(BJ)": 3.19, "r²SCAN-D4": 2.95, "B2GP-PLYP-D3(BJ)": 3.13, "CCSD(T)": 3.1}], "agreement": {"margin": 0.05, "all methods": {"on_each_member's_sign": {"agree": 2, "disagree": 0}, "on_each_pair's_order": {"agree": 1, "disagree": 0}}, "PBE0-D3(BJ) against ωB97M-V": {"on_each_member's_sign": {"agree": 2, "disagree": 0}, "on_each_pair's_order": {"agree": 1, "disagree": 0}, "mean_difference": 0.055, "mean_absolute_difference_as_percent_of_the_mean_size": 1.6, "mean_absolute_difference_in_changes_between_members_as_percent_of_their_mean_size": 4.5}, "r²SCAN-D4 against ωB97M-V": {"on_each_member's_sign": {"agree": 2, "disagree": 0}, "on_each_pair's_order": {"agree": 1, "disagree": 0}, "mean_difference": -0.185, "mean_absolute_difference_as_percent_of_the_mean_size": 5.4, "mean_absolute_difference_in_changes_between_members_as_percent_of_their_mean_size": 4.5}, "B2GP-PLYP-D3(BJ) against ωB97M-V": {"on_each_member's_sign": {"agree": 2, "disagree": 0}, "on_each_pair's_order": {"agree": 1, "disagree": 0}, "mean_difference": -0.01, "mean_absolute_difference_as_percent_of_the_mean_size": 0.6, "mean_absolute_difference_in_changes_between_members_as_percent_of_their_mean_size": 6.1}, "CCSD(T) against ωB97M-V": {"on_each_member's_sign": {"agree": 2, "disagree": 0}, "on_each_pair's_order": {"agree": 1, "disagree": 0}, "mean_difference": -0.04, "mean_absolute_difference_as_percent_of_the_mean_size": 1.2, "mean_absolute_difference_in_changes_between_members_as_percent_of_their_mean_size": 6.1}}}, {"quantity": "the threshold at 0 K of dissociative attachment, with the electron on what is lost, in eV", "methods_and_checks": ["A threshold is the least energy that an electron has to bring for the parts at rest, with no barrier or resonance calculated, and a negative one means that the step gives out energy. Single points in PySCF, in a triple-zeta basis with diffuse functions (quadruple zeta for CCSD(T)), on ωB97X-D3(BJ) structures, with a shared spin–orbit shift and, unless the value is vertical, zero-point energy. A member may never have been made. Each ion has the lowest form that any start reached. Other isomers weren't searched for, and may lie lower. Thresholds of attachment aren't checked against measurements."], "members": [{"member": "e⁻ + C2H5Cl → CH2Cl + CH3⁻", "ωB97M-V": 3.73, "PBE0-D3(BJ)": 3.74, "r²SCAN-D4": 3.53, "B2GP-PLYP-D3(BJ)": 3.73, "CCSD(T)": 3.71}, {"member": "e⁻ + CH3CCl3 → CCl3 + CH3⁻", "ωB97M-V": 3.62, "PBE0-D3(BJ)": 3.55, "r²SCAN-D4": 3.38, "B2GP-PLYP-D3(BJ)": 3.62, "CCSD(T)": 3.63}], "agreement": {"margin": 0.05, "all methods": {"on_each_member's_sign": {"agree": 2, "disagree": 0}, "on_each_pair's_order": {"agree": 1, "disagree": 0}}, "PBE0-D3(BJ) against ωB97M-V": {"on_each_member's_sign": {"agree": 2, "disagree": 0}, "on_each_pair's_order": {"agree": 1, "disagree": 0}, "mean_difference": -0.03, "mean_absolute_difference_as_percent_of_the_mean_size": 1.1, "mean_absolute_difference_in_changes_between_members_as_percent_of_their_mean_size": 72.7}, "r²SCAN-D4 against ωB97M-V": {"on_each_member's_sign": {"agree": 2, "disagree": 0}, "on_each_pair's_order": {"agree": 1, "disagree": 0}, "mean_difference": -0.22, "mean_absolute_difference_as_percent_of_the_mean_size": 6.0, "mean_absolute_difference_in_changes_between_members_as_percent_of_their_mean_size": 36.4}, "B2GP-PLYP-D3(BJ) against ωB97M-V": {"on_each_member's_sign": {"agree": 2, "disagree": 0}, "on_each_pair's_order": {"agree": 1, "disagree": 0}, "mean_difference": 0.0, "mean_absolute_difference_as_percent_of_the_mean_size": 0.0, "mean_absolute_difference_in_changes_between_members_as_percent_of_their_mean_size": 0.0}, "CCSD(T) against ωB97M-V": {"on_each_member's_sign": {"agree": 2, "disagree": 0}, "on_each_pair's_order": {"agree": 1, "disagree": 0}, "mean_difference": -0.005, "mean_absolute_difference_as_percent_of_the_mean_size": 0.4, "mean_absolute_difference_in_changes_between_members_as_percent_of_their_mean_size": 27.3}}}]}